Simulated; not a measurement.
{"material": "NbCr₂ on InGaP₂(001)", "family": "metallic compounds on III–V and II–VI semiconductors", "design": {"semiconductor": "InGaP2", "face": "(001)", "contact": "NbCr2"}, "name": "NbCr₂ on InGaP₂(001)", "semiconductor": "InGaP2", "semiconductor_face": "(001)", "contact": "NbCr2", "contact_structure": "relaxed from COD 1524739", "contact_space_group": "Fd-3m", "spin": "none, so any magnetic order is left out", "terminating_element": null, "segregated_element": null, "method": "Periodic cells of alternating semiconductor and contact, each with two interfaces and its own orientation of the contact, which takes the strain. The learned potential PET-MAD chose each cell's endings and arrangement. Our DFT code then relaxed all but the semiconductor's middle in r²SCAN (PAW, 480 eV). A barrier joins r²SCAN's Fermi level to the bulk's HSE06 band edges through the electrostatic potential in that middle, with spin–orbit coupling in the valence edge. It and the interface energy are means of the cell's two interfaces. The interface energy is against the bulk semiconductor and the strained contact, whose strain energy is the learned potential's, at the chemical potentials given, which are in the middle of any range that is left free, and against the pure element for any added atoms. That with no reservoir has each cell at the potentials that favour it least, of those that the two crystals allow with the difference between the two mixed elements held as given. A relaxation has settled once its forces are under 0.12 eV/Å and the next step promises under 0.03 eV, or once they are under 0.35 eV/Å and two steps have gained under 0.03 eV.", "check_against_measurements": {"summary": "This method failed its comparison with measurements on such contacts. Against 47 published barriers of cleanly laid contacts on III–V crystals, nearly all pure metals and two on an antimony-covered face, it was 0.30 eV off (root mean square), and 0.19 eV too low on average. The difference between two contacts on one crystal was 0.22 eV off, which is worse than the 0.17 eV of predicting none, though the difference between two semiconductors under one metal did beat that. These compounds, the ordered alloys and interface energies are unchecked. So these values are this method's, and aren't known to be a real contact's.", "properties": {}}, "notes": ["every interface is clean and at 0 K; the search lets the outer 3 to 4 Å of each crystal mix, which for a reactive metal can take up most or all of the contact, as that may be only 11 Å thick", "the search is short and can miss the lowest arrangement, and the barriers have no image lowering or band bending", "the k-mesh is shifted to leave out the zone's centre, so states at a band's very edge aren't sampled; a negative barrier means that the Fermi level lies in the band, and its size is rough", "VASP supplied the band edges' small steps from the k-mesh to the true extrema, and the spin–orbit shift", "the two mixed elements' chemical potentials differ as the energies of formation of InP and GaP do, or as nearly as the contact allows", "InGaP₂ is an ordered crystal, which stands for the alloy with equal parts"], "caution": "Some of these results are doubtful; see the notes after them.", "electron_barrier_eV": 0.62, "hole_barrier_eV": 1.12, "hse06_band_gap_eV": 1.73, "interface_energy_J_per_m2": 0.15, "interface_energy_with_no_reservoir_J_per_m2": 0.37, "values_are": "means over the cells", "cells_without_a_result": 0, "barrier_standard_error_eV": 0.13, "barrier_standard_error_is": "from these cells' scatter", "chemical_potentials_against_the_elements_eV": {"In": -0.35, "Ga": -0.64, "P": -0.35, "Nb": -0.04, "Cr": -0.02}, "cells": [{"contact_face": "(110)", "contact_strains_percent": [0.3, -5.5], "area_angstrom2": 96.1, "formula": "Cr66Ga24In24Nb39P54", "electron_barrier_eV": 0.49, "hole_barrier_eV": 1.25, "interface_energy_J_per_m2": 0.12, "rough_electron_barriers_at_the_semiconductors_upper_and_lower_faces_from_the_field_in_its_middle_eV": [0.33, 0.64], "k_mesh": [4, 2, 1], "largest_force_eV_per_angstrom": 0.061, "relaxation_settled": true, "thickest_mixed_layer_angstrom": 1.5, "contact_atoms": 105, "contact_atoms_over_3.6_angstrom_from_the_semiconductors": 66, "structure_from_the_learned_potential": {"lattice_angstrom": [[8.004, 0.0, 0.0], [0.0, 12.006, 0.0], [3.32, 0.72, 38.26]], "species": ["Cr", "Cr", "Cr", "Cr", "Cr", "Cr", "Nb", "Nb", "Nb", "Nb", "Nb", "Nb", "Cr", "Cr", "Cr", "Cr", "Cr", "Cr", "Cr", "Nb", "Nb", "Nb", "Nb", "Nb", "Nb", "Cr", "Cr", "Cr", "Cr", "Cr", "P", "P", "P", "P", "P", "P", "Nb", "In", "In", "In", "In", "In", "In", "P", "P", "P", "P", "P", "P", "Ga", "Ga", "Ga", "Ga", "Ga", "Ga", "P", "P", "P", "P", "P", "P", "In", "In", "In", "In", "In", "In", "P", "P", "P", "P", "P", "P", "Ga", "Ga", "Ga", "Ga", "Ga", "Ga", "P", "P", "P", "P", "P", "P", "In", "In", "In", "In", "In", "In", "P", "P", "P", "P", "P", "P", "Ga", "Ga", "Ga", "Ga", "Ga", "Ga", "P", "P", "P", "P", "P", "P", "In", "In", "In", "In", "In", "In", "P", "P", "P", "P", "P", "P", "Ga", "Ga", "Ga", "Ga", "Ga", "Ga", "Nb", "Nb", "P", "P", "P", "P", "P", "P", "Cr", "Cr", "Cr", "Nb", "Cr", "Nb", "Nb", "Nb", "Nb", "Cr", "Nb", "Cr", "Cr", "Cr", "Cr", "Cr", "Cr", "Cr", "Nb", "Nb", "Nb", "Nb", "Nb", "Cr", "Cr", "Cr", "Cr", "Cr", "Cr", "Nb", "Cr", "Cr", "Cr", "Cr", "Cr", "Cr", "Nb", "Nb", "Nb", "Cr", "Cr", "Cr", "Nb", "Nb", "Nb", "Cr", "Cr", "Cr", "Cr", "Cr", "Cr", "Cr", "Cr", "Cr", "Nb", "Nb", "Nb", "Cr", "Cr", "Cr", "Nb", "Nb", "Nb", "Cr", "Cr", "Cr", "Cr", "Cr", "Cr", "Cr", "Cr", "Cr"], "cartesian_positions_angstrom": [[4.005, 6.017, -15.245], [0.006, 12.017, -15.248], [1.337, 10.0, -15.23], [6.678, 2.031, -15.229], [2.666, 8.014, -15.222], [5.348, 4.017, -15.223], [4.019, 1.518, -15.235], [3.999, 10.513, -15.237], [1.332, 5.49, -15.15], [6.679, 9.497, -15.166], [6.683, 6.542, -15.156], [1.338, 2.534, -15.164], [4.677, 8.043, -14.065], [3.338, 3.987, -14.062], [6.032, 12.014, -14.063], [1.99, 12.023, -14.065], [0.657, 8.013, -14.005], [7.357, 4.018, -14.004], [4.011, 12.018, -12.848], [2.623, 6.463, -12.756], [5.386, 5.57, -12.757], [7.969, 10.503, -12.75], [0.051, 1.533, -12.745], [2.71, 9.593, -12.664], [5.308, 2.442, -12.67], [5.316, 10.014, -12.599], [2.704, 2.013, -12.602], [8.008, 6.015, -12.566], [1.355, 3.984, -12.449], [6.662, 8.049, -12.453], [4.408, 7.902, -11.807], [3.608, 4.126, -11.803], [0.858, 8.101, -11.729], [7.156, 3.933, -11.727], [6.146, 0.099, -11.735], [1.876, 11.932, -11.738], [4.008, 0.001, -10.407], [1.841, 2.397, -10.022], [6.167, 9.638, -10.019], [6.186, 6.315, -10.004], [1.832, 5.715, -10.001], [2.029, 9.789, -9.779], [5.982, 2.238, -9.784], [4.008, 6.005, -8.518], [4.151, 10.069, -8.353], [3.855, 1.939, -8.364], [8.017, 9.995, -8.305], [-0.011, 2.024, -8.306], [0.005, 6.01, -8.269], [0.0, 0.008, -7.028], [-0.028, 4.013, -6.979], [0.035, 8.005, -6.978], [4.003, 12.011, -6.957], [3.991, 4.078, -7.088], [4.022, 7.935, -7.087], [6.019, 0.008, -5.712], [5.962, 3.995, -5.726], [6.004, 8.001, -5.736], [1.987, 11.998, -5.712], [2.009, 4.004, -5.737], [2.051, 8.01, -5.726], [6.003, 10.005, -4.164], [6.003, 2.001, -4.164], [6.003, 6.003, -4.164], [2.001, 10.005, -4.164], [2.001, 2.001, -4.164], [2.001, 6.003, -4.164], [8.004, 10.005, -2.616], [0.0, 2.001, -2.616], [0.0, 6.003, -2.616], [4.002, 10.005, -2.616], [4.002, 2.001, -2.616], [4.002, 6.003, -2.616], [0.0, 0.0, -1.308], [0.0, 4.002, -1.308], [0.0, 8.004, -1.308], [4.002, 12.006, -1.308], [4.002, 4.002, -1.308], [4.002, 8.004, -1.308], [6.003, 0.0, 0.0], [6.003, 4.002, 0.0], [6.003, 8.004, 0.0], [2.001, 12.006, 0.0], [2.001, 4.002, 0.0], [2.001, 8.004, 0.0], [6.003, 10.005, 1.549], [6.003, 2.001, 1.549], [6.003, 6.003, 1.549], [2.001, 10.005, 1.549], [2.001, 2.001, 1.549], [2.001, 6.003, 1.549], [8.004, 10.005, 3.098], [0.0, 2.001, 3.098], [0.0, 6.003, 3.098], [4.002, 10.005, 3.098], [4.002, 2.001, 3.098], [4.002, 6.003, 3.098], [0.0, 0.0, 4.406], [0.0, 4.002, 4.406], [0.0, 8.004, 4.406], [4.002, 12.006, 4.406], [4.002, 4.002, 4.406], [4.002, 8.004, 4.406], [6.002, 0.038, 5.719], [5.994, 3.955, 5.726], [6.008, 7.954, 5.708], [1.989, 12.101, 5.675], [1.999, 3.983, 5.772], [2.018, 7.951, 5.755], [2.016, 10.081, 7.105], [6.028, 9.993, 7.147], [6.103, 5.952, 7.25], [1.865, 1.992, 7.355], [5.863, 1.995, 7.338], [2.107, 5.947, 7.368], [0.035, 10.061, 8.725], [4.003, 10.098, 8.754], [3.85, 1.819, 8.904], [7.853, 2.065, 8.94], [0.02, 5.879, 8.969], [4.244, 5.852, 8.997], [3.35, 7.989, 9.744], [0.815, 8.03, 9.749], [7.62, 0.043, 10.189], [4.178, 3.75, 10.267], [0.314, 3.923, 10.466], [3.759, 11.904, 10.457], [5.959, 9.802, 10.536], [6.158, 7.149, 10.733], [6.441, 4.76, 11.949], [0.017, 8.807, 11.942], [1.245, 0.666, 11.938], [4.033, 8.575, 11.96], [2.782, 4.889, 12.009], [5.506, 0.922, 12.022], [4.649, 10.774, 12.788], [1.967, 2.746, 12.876], [0.652, 4.728, 12.913], [1.961, 7.221, 12.902], [3.341, 0.726, 12.92], [4.607, 3.231, 12.932], [7.305, 11.224, 12.898], [2.045, 10.24, 12.951], [7.37, 2.284, 13.015], [7.362, 6.711, 13.024], [4.66, 6.276, 13.09], [6.017, 8.727, 13.111], [1.33, 0.719, 14.256], [6.649, 4.725, 14.292], [0.02, 8.749, 14.287], [5.339, 0.731, 14.298], [2.643, 4.733, 14.309], [3.992, 8.763, 14.289], [3.335, 11.243, 15.43], [3.328, 2.222, 15.448], [0.666, 6.227, 15.462], [0.667, 3.243, 15.457], [6.009, 10.253, 15.465], [2.0, 8.727, 15.469], [7.338, 0.733, 15.476], [0.674, 10.742, 15.468], [5.994, 2.741, 15.495], [4.651, 4.723, 15.519], [3.303, 6.73, 15.516], [5.991, 7.241, 15.553], [0.006, 8.74, 16.768], [2.657, 4.723, 16.79], [5.336, 0.738, 16.766], [3.99, 8.738, 16.76], [6.663, 4.733, 16.785], [1.331, 0.729, 16.75], [7.325, 11.241, 17.993], [1.981, 7.24, 18.007], [4.65, 3.23, 18.008], [4.661, 10.736, 17.994], [7.33, 6.738, 18.023], [1.995, 2.727, 18.0], [2.01, 10.235, 17.99], [4.666, 6.23, 18.034], [7.346, 2.233, 17.998], [5.997, 8.743, 18.013], [0.659, 4.737, 18.011], [3.329, 0.727, 17.993], [3.993, 8.733, 19.269], [6.664, 4.732, 19.276], [1.332, 0.732, 19.253], [-0.007, 8.739, 19.274], [2.66, 4.736, 19.278], [5.33, 0.729, 19.256], [3.315, 11.233, 20.518], [5.978, 7.233, 20.537], [0.655, 3.239, 20.512], [0.662, 10.738, 20.512], [3.324, 6.738, 20.547], [5.993, 2.733, 20.518], [6.002, 10.233, 20.512], [0.675, 6.244, 20.533], [3.34, 2.236, 20.525], [1.999, 8.739, 20.535], [4.656, 4.732, 20.545], [7.332, 0.732, 20.511], [-0.006, 8.739, 21.75], [2.659, 4.744, 21.776], [5.322, 0.736, 21.747], [3.995, 8.726, 21.776], [6.662, 4.732, 21.753], [1.334, 0.726, 21.75]]}, "structure_relaxed_in_r2scan": {"lattice_angstrom": [[8.004, 0.0, 0.0], [0.0, 12.006, 0.0], [3.321, 0.744, 38.29]], "species": ["Cr", "Cr", "Cr", "Cr", "Cr", "Cr", "Nb", "Nb", "Nb", "Nb", "Nb", "Nb", "Cr", "Cr", "Cr", "Cr", "Cr", "Cr", "Cr", "Nb", "Nb", "Nb", "Nb", "Nb", "Nb", "Cr", "Cr", "Cr", "Cr", "Cr", "P", "P", "P", "P", "P", "P", "Nb", "In", "In", "In", "In", "In", "In", "P", "P", "P", "P", "P", "P", "Ga", "Ga", "Ga", "Ga", "Ga", "Ga", "P", "P", "P", "P", "P", "P", "In", "In", "In", "In", "In", "In", "P", "P", "P", "P", "P", "P", "Ga", "Ga", "Ga", "Ga", "Ga", "Ga", "P", "P", "P", "P", "P", "P", "In", "In", "In", "In", "In", "In", "P", "P", "P", "P", "P", "P", "Ga", "Ga", "Ga", "Ga", "Ga", "Ga", "P", "P", "P", "P", "P", "P", "In", "In", "In", "In", "In", "In", "P", "P", "P", "P", "P", "P", "Ga", "Ga", "Ga", "Ga", "Ga", "Ga", "Nb", "Nb", "P", "P", "P", "P", "P", "P", "Cr", "Cr", "Cr", "Nb", "Cr", "Nb", "Nb", "Nb", "Nb", "Cr", "Nb", "Cr", "Cr", "Cr", "Cr", "Cr", "Cr", "Cr", "Nb", "Nb", "Nb", "Nb", "Nb", "Cr", "Cr", "Cr", "Cr", "Cr", "Cr", "Nb", "Cr", "Cr", "Cr", "Cr", "Cr", "Cr", "Nb", "Nb", "Nb", "Cr", "Cr", "Cr", "Nb", "Nb", "Nb", "Cr", "Cr", "Cr", "Cr", "Cr", "Cr", "Cr", "Cr", "Cr", "Nb", "Nb", "Nb", "Cr", "Cr", "Cr", "Nb", "Nb", "Nb", "Cr", "Cr", "Cr", "Cr", "Cr", "Cr", "Cr", "Cr", "Cr"], "cartesian_positions_angstrom": [[4.004, 6.012, -15.278], [0.003, 12.017, -15.257], [1.364, 10.001, -15.236], [6.648, 2.028, -15.236], [2.653, 8.007, -15.249], [5.352, 4.018, -15.247], [4.001, 1.515, -15.265], [4.009, 10.507, -15.263], [1.306, 5.478, -15.14], [6.692, 9.486, -15.148], [6.702, 6.545, -15.138], [1.32, 2.537, -15.145], [4.67, 8.063, -14.107], [3.34, 3.96, -14.104], [6.033, 12.017, -14.083], [1.978, 12.015, -14.08], [0.626, 8.0, -13.98], [7.384, 4.024, -13.976], [4.006, 12.014, -12.934], [2.6, 6.417, -12.806], [5.41, 5.608, -12.803], [7.961, 10.457, -12.759], [0.05, 1.57, -12.754], [2.724, 9.614, -12.674], [5.287, 2.413, -12.679], [5.312, 10.006, -12.611], [2.697, 2.017, -12.614], [8.007, 6.012, -12.494], [1.365, 3.98, -12.333], [6.645, 8.046, -12.332], [4.367, 7.884, -11.833], [3.644, 4.138, -11.83], [0.88, 8.092, -11.666], [7.129, 3.934, -11.662], [6.172, 0.086, -11.738], [1.838, 11.939, -11.735], [4.005, 0.005, -10.517], [1.81, 2.394, -10.022], [6.195, 9.628, -10.022], [6.168, 6.392, -9.984], [1.839, 5.628, -9.985], [2.061, 9.818, -9.803], [5.947, 2.199, -9.805], [4.003, 6.006, -8.528], [4.177, 10.065, -8.344], [3.828, 1.942, -8.348], [8.045, 9.997, -8.307], [-0.039, 2.014, -8.307], [0.001, 6.006, -8.265], [0.0, 0.002, -7.033], [-0.042, 4.008, -6.983], [0.044, 8.003, -6.982], [4.002, 12.007, -6.96], [3.983, 4.06, -7.102], [4.024, 7.949, -7.1], [6.022, 0.008, -5.701], [5.949, 3.998, -5.716], [6.007, 8.001, -5.728], [1.983, 11.999, -5.701], [2.0, 4.006, -5.729], [2.057, 8.009, -5.716], [6.003, 10.005, -4.164], [6.003, 2.001, -4.164], [6.003, 6.003, -4.164], [2.001, 10.005, -4.164], [2.001, 2.001, -4.164], [2.001, 6.003, -4.164], [8.004, 10.005, -2.616], [0.0, 2.001, -2.616], [0.0, 6.003, -2.616], [4.002, 10.005, -2.616], [4.002, 2.001, -2.616], [4.002, 6.003, -2.616], [0.0, 0.0, -1.308], [0.0, 4.002, -1.308], [0.0, 8.004, -1.308], [4.002, 12.006, -1.308], [4.002, 4.002, -1.308], [4.002, 8.004, -1.308], [6.003, 0.0, 0.0], [6.003, 4.002, 0.0], [6.003, 8.004, 0.0], [2.001, 12.006, 0.0], [2.001, 4.002, 0.0], [2.001, 8.004, 0.0], [6.003, 10.005, 1.549], [6.003, 2.001, 1.549], [6.003, 6.003, 1.549], [2.001, 10.005, 1.549], [2.001, 2.001, 1.549], [2.001, 6.003, 1.549], [8.004, 10.005, 3.098], [0.0, 2.001, 3.098], [0.0, 6.003, 3.098], [4.002, 10.005, 3.098], [4.002, 2.001, 3.098], [4.002, 6.003, 3.098], [0.0, 0.0, 4.406], [0.0, 4.002, 4.406], [0.0, 8.004, 4.406], [4.002, 12.006, 4.406], [4.002, 4.002, 4.406], [4.002, 8.004, 4.406], [6.007, 0.031, 5.699], [5.994, 3.945, 5.725], [6.015, 7.921, 5.704], [1.988, 12.094, 5.669], [1.998, 3.971, 5.764], [2.023, 7.941, 5.752], [2.024, 10.071, 7.103], [6.062, 9.971, 7.128], [6.12, 5.926, 7.287], [1.868, 1.979, 7.372], [5.859, 1.972, 7.346], [2.121, 5.929, 7.38], [0.055, 10.034, 8.708], [4.037, 10.09, 8.688], [3.85, 1.751, 8.916], [7.844, 2.005, 8.945], [0.06, 5.842, 8.988], [4.222, 5.802, 8.997], [3.476, 7.993, 9.707], [0.904, 8.034, 9.77], [7.635, -0.022, 10.17], [4.181, 3.682, 10.284], [0.302, 3.839, 10.482], [3.771, 11.83, 10.46], [5.913, 9.765, 10.535], [6.285, 7.104, 10.784], [6.423, 4.8, 11.972], [0.033, 8.872, 11.915], [1.202, 0.72, 11.941], [3.983, 8.599, 11.948], [2.791, 4.974, 12.038], [5.488, 0.996, 12.029], [4.67, 10.786, 12.745], [1.949, 2.783, 12.837], [0.642, 4.756, 12.902], [1.953, 7.244, 12.917], [3.303, 0.764, 12.926], [4.572, 3.241, 12.909], [7.266, 11.205, 12.832], [2.044, 10.306, 12.955], [7.361, 2.348, 13.07], [7.372, 6.767, 13.056], [4.665, 6.333, 13.155], [5.992, 8.768, 13.108], [1.3, 0.782, 14.26], [6.624, 4.781, 14.325], [0.012, 8.804, 14.278], [5.347, 0.751, 14.325], [2.627, 4.766, 14.346], [3.972, 8.824, 14.313], [3.327, 11.276, 15.417], [3.306, 2.259, 15.44], [0.641, 6.267, 15.462], [0.649, 3.294, 15.46], [5.996, 10.291, 15.461], [1.988, 8.754, 15.492], [7.333, 0.763, 15.484], [0.657, 10.761, 15.462], [5.958, 2.777, 15.505], [4.639, 4.766, 15.538], [3.296, 6.771, 15.545], [6.001, 7.304, 15.575], [-0.002, 8.773, 16.778], [2.651, 4.757, 16.788], [5.323, 0.781, 16.748], [3.992, 8.765, 16.759], [6.654, 4.768, 16.792], [1.323, 0.757, 16.73], [7.326, 11.275, 17.994], [1.98, 7.26, 18.023], [4.643, 3.248, 18.008], [4.652, 10.769, 17.994], [7.332, 6.774, 18.045], [1.989, 2.752, 18.004], [1.998, 10.257, 18.0], [4.655, 6.256, 18.051], [7.336, 2.269, 18.006], [5.989, 8.78, 18.039], [0.652, 4.763, 18.03], [3.319, 0.75, 18.002], [3.99, 8.76, 19.283], [6.66, 4.763, 19.3], [1.331, 0.762, 19.264], [-0.016, 8.767, 19.306], [2.654, 4.759, 19.293], [5.322, 0.751, 19.26], [3.321, 11.249, 20.539], [5.965, 7.246, 20.568], [0.654, 3.258, 20.537], [0.665, 10.754, 20.532], [3.317, 6.757, 20.58], [5.983, 2.758, 20.538], [5.991, 10.261, 20.532], [0.677, 6.274, 20.565], [3.326, 2.262, 20.542], [2.012, 8.761, 20.562], [4.637, 4.753, 20.565], [7.327, 0.752, 20.506], [-0.005, 8.754, 21.792], [2.637, 4.758, 21.827], [5.318, 0.774, 21.773], [4.009, 8.754, 21.823], [6.648, 4.76, 21.789], [1.328, 0.731, 21.775]]}}, {"contact_face": "(111)", "contact_strains_percent": [-1.8, -5.5], "area_angstrom2": 96.1, "formula": "Cr55Ga24In24Nb32P56", "electron_barrier_eV": 0.75, "hole_barrier_eV": 0.99, "interface_energy_J_per_m2": 0.18, "rough_electron_barriers_at_the_semiconductors_upper_and_lower_faces_from_the_field_in_its_middle_eV": [0.59, 0.9], "k_mesh": [4, 2, 1], "largest_force_eV_per_angstrom": 0.085, "relaxation_settled": true, "thickest_mixed_layer_angstrom": 0.7, "contact_atoms": 87, "contact_atoms_over_3.6_angstrom_from_the_semiconductors": 45, "structure_from_the_learned_potential": {"lattice_angstrom": [[-8.004, 0.0, 0.0], [-4.002, -12.006, 0.0], [-3.275, -2.191, 36.462]], "species": ["Nb", "Nb", "Nb", "Nb", "Nb", "Cr", "Cr", "Cr", "Cr", "Cr", "Cr", "Cr", "Cr", "Cr", "Cr", "Cr", "Cr", "Cr", "Cr", "Cr", "Nb", "Nb", "Nb", "Nb", "Nb", "P", "P", "P", "P", "P", "P", "P", "Nb", "In", "In", "In", "In", "In", "In", "P", "P", "P", "P", "P", "P", "Ga", "Ga", "Ga", "Ga", "Ga", "Ga", "P", "P", "P", "P", "P", "P", "In", "In", "In", "In", "In", "In", "P", "P", "P", "P", "P", "P", "Ga", "Ga", "Ga", "Ga", "Ga", "Ga", "P", "P", "P", "P", "P", "P", "In", "In", "In", "In", "In", "In", "P", "P", "P", "P", "P", "P", "Ga", "Ga", "Ga", "Ga", "Ga", "Ga", "P", "P", "P", "P", "P", "P", "In", "In", "In", "In", "In", "In", "P", "P", "P", "P", "P", "P", "Ga", "Ga", "Ga", "Ga", "Ga", "Nb", "Ga", "P", "P", "P", "P", "P", "P", "P", "Nb", "Nb", "Nb", "Nb", "Nb", "Cr", "Cr", "Cr", "Cr", "Cr", "Cr", "Cr", "Cr", "Cr", "Cr", "Cr", "Cr", "Cr", "Cr", "Cr", "Nb", "Nb", "Nb", "Nb", "Nb", "Cr", "Cr", "Cr", "Cr", "Cr", "Nb", "Nb", "Nb", "Nb", "Nb", "Cr", "Cr", "Cr", "Cr", "Cr", "Cr", "Cr", "Cr", "Cr", "Cr", "Cr", "Cr", "Cr", "Cr", "Cr", "Nb", "Nb", "Nb", "Nb", "Nb", "Cr", "Cr", "Cr", "Cr", "Cr"], "cartesian_positions_angstrom": [[-10.189, -9.189, -15.781], [-6.202, -6.749, -15.778], [-6.113, -1.969, -15.745], [-6.14, -11.551, -15.757], [-2.136, -4.381, -15.744], [-2.072, -1.961, -14.302], [-4.119, -5.638, -14.306], [-8.114, -10.305, -14.292], [-4.198, -7.941, -14.289], [-8.132, -0.785, -14.284], [-8.128, -3.124, -14.273], [-8.205, -8.023, -14.273], [-4.108, -0.742, -14.242], [-10.217, -6.787, -14.247], [-10.139, -11.58, -14.237], [-4.097, -3.189, -14.211], [-6.146, -4.353, -14.216], [-6.235, -9.134, -14.237], [-4.182, -10.364, -14.187], [-8.211, -5.551, -14.173], [-6.28, -6.658, -12.712], [-10.271, -9.272, -12.696], [-6.02, -1.92, -12.672], [-6.12, -11.575, -12.646], [-2.108, -4.337, -12.603], [-3.269, -1.938, -12.345], [-4.66, -4.611, -12.316], [-8.668, -11.344, -12.296], [-11.556, -11.771, -12.292], [-7.544, -4.132, -12.278], [-8.969, -7.005, -12.269], [-4.957, -8.953, -12.269], [-3.554, -6.833, -11.712], [-2.012, -2.064, -9.968], [-6.083, -6.239, -9.918], [-6.024, -10.626, -9.915], [-10.102, -9.698, -9.907], [-5.996, -1.963, -9.882], [-1.834, -5.228, -9.836], [-3.946, -6.053, -8.483], [-8.038, -9.986, -8.392], [-8.001, -1.975, -8.316], [-3.994, -1.978, -8.322], [-4.071, -10.055, -8.33], [-7.98, -5.944, -8.277], [-8.021, -8.017, -7.027], [-7.949, -3.951, -6.971], [-4.02, -8.025, -7.065], [-3.974, -4.013, -7.075], [-8.031, -11.966, -7.02], [-0.007, 0.008, -6.986], [-10.027, -8.008, -5.732], [-1.985, -4.011, -5.728], [-6.01, -7.994, -5.731], [-5.945, -4.004, -5.713], [-10.011, -12.008, -5.701], [-6.024, -12.003, -5.71], [-10.005, -10.005, -4.164], [-2.001, -6.003, -4.164], [-6.003, -10.005, -4.164], [-6.003, -6.003, -4.164], [-6.003, -2.001, -4.164], [-2.001, -2.001, -4.164], [-8.004, -10.005, -2.616], [-8.004, -6.003, -2.616], [-4.002, -10.005, -2.616], [-4.002, -6.003, -2.616], [-4.002, -2.001, -2.616], [-8.004, -2.001, -2.616], [-8.004, -8.004, -1.308], [-8.004, -4.002, -1.308], [-4.002, -8.004, -1.308], [-4.002, -4.002, -1.308], [-8.004, -12.006, -1.308], [0.0, 0.0, -1.308], [-10.005, -8.004, 0.0], [-2.001, -4.002, 0.0], [-6.003, -8.004, 0.0], [-6.003, -4.002, 0.0], [-10.005, -12.006, 0.0], [-6.003, -12.006, 0.0], [-10.005, -10.005, 1.549], [-2.001, -6.003, 1.549], [-6.003, -10.005, 1.549], [-6.003, -6.003, 1.549], [-6.003, -2.001, 1.549], [-2.001, -2.001, 1.549], [-8.004, -10.005, 3.098], [-8.004, -6.003, 3.098], [-4.002, -10.005, 3.098], [-4.002, -6.003, 3.098], [-4.002, -2.001, 3.098], [-8.004, -2.001, 3.098], [-8.004, -8.004, 4.406], [-8.004, -4.002, 4.406], [-4.002, -8.004, 4.406], [-4.002, -4.002, 4.406], [-8.004, -12.006, 4.406], [0.0, 0.0, 4.406], [-9.982, -7.96, 5.677], [-1.95, -3.985, 5.772], [-6.008, -7.95, 5.686], [-6.047, -4.022, 5.777], [-10.038, -12.076, 5.711], [-5.997, -12.082, 5.724], [-10.091, -10.002, 7.1], [-5.995, -9.995, 7.099], [-9.685, -6.015, 7.285], [-6.214, -2.021, 7.346], [-6.06, -6.034, 7.359], [-1.911, -2.011, 7.403], [-3.822, -6.002, 8.567], [-8.043, -10.111, 8.57], [-4.12, -2.096, 8.775], [-4.041, -9.79, 8.708], [-7.899, -6.11, 9.174], [-8.063, -1.895, 9.23], [-3.949, 0.005, 9.879], [-3.904, -4.196, 10.023], [-8.025, -8.299, 10.01], [-3.914, -7.801, 10.023], [-4.016, -11.705, 10.02], [-5.262, -1.942, 11.374], [-5.246, -6.478, 11.796], [-9.693, -8.525, 11.848], [-10.498, -11.724, 11.897], [-1.534, -4.313, 11.997], [-6.67, -8.831, 11.97], [-5.439, -11.374, 11.979], [-6.594, -4.062, 12.041], [-2.864, -1.832, 12.098], [-8.202, -1.918, 12.189], [-8.039, -6.411, 12.217], [-4.118, -8.96, 12.408], [-7.989, -11.447, 12.423], [-4.03, -4.153, 12.592], [-10.047, -10.174, 13.724], [-8.12, -8.927, 13.853], [-4.016, -11.417, 13.866], [-8.066, -4.164, 13.947], [-10.09, -7.66, 13.916], [-6.091, -7.706, 13.944], [-6.078, -0.662, 13.95], [-2.042, -0.59, 13.955], [-6.074, -5.374, 14.001], [-2.068, -5.42, 14.013], [-2.042, -2.995, 14.017], [-4.053, -6.567, 14.018], [-6.099, -2.951, 14.026], [-6.084, -10.139, 13.959], [-4.093, -1.773, 14.078], [-8.089, -1.768, 15.431], [-8.073, -6.559, 15.445], [-4.042, -8.984, 15.421], [-8.09, -11.345, 15.435], [-4.07, -4.165, 15.581], [-5.41, -6.574, 16.075], [-1.406, -4.163, 16.073], [-5.409, -1.758, 16.092], [-5.418, -11.356, 15.975], [-9.412, -8.981, 15.952], [-6.761, -4.164, 16.558], [-2.732, -1.739, 16.563], [-10.756, -11.362, 16.458], [-6.765, -8.955, 16.484], [-2.737, -6.584, 16.569], [-4.748, -5.381, 18.1], [-8.743, -2.948, 18.098], [-4.745, -0.529, 18.089], [-4.759, -10.169, 18.043], [-8.75, -7.771, 18.073], [-4.746, -7.788, 18.084], [-8.744, -5.373, 18.102], [-4.746, -2.945, 18.107], [-0.745, -0.535, 18.057], [-8.762, -10.148, 18.05], [-6.754, -6.572, 18.096], [-2.731, -4.16, 18.112], [-6.754, -1.743, 18.086], [-6.756, -11.348, 18.059], [-10.748, -8.971, 18.047], [-6.734, -4.159, 19.646], [-2.736, -1.749, 19.652], [-10.763, -11.347, 19.595], [-6.764, -8.967, 19.607], [-2.739, -6.564, 19.66], [-4.111, -8.96, 20.122], [-8.081, -6.551, 20.145], [-4.069, -4.158, 20.08], [-8.08, -1.761, 20.126], [-8.11, -11.359, 20.123]]}, "structure_relaxed_in_r2scan": {"lattice_angstrom": [[-8.004, 0.0, 0.0], [-4.002, -12.006, 0.0], [-3.3, -2.182, 36.467]], "species": ["Nb", "Nb", "Nb", "Nb", "Nb", "Cr", "Cr", "Cr", "Cr", "Cr", "Cr", "Cr", "Cr", "Cr", "Cr", "Cr", "Cr", "Cr", "Cr", "Cr", "Nb", "Nb", "Nb", "Nb", "Nb", "P", "P", "P", "P", "P", "P", "P", "Nb", "In", "In", "In", "In", "In", "In", "P", "P", "P", "P", "P", "P", "Ga", "Ga", "Ga", "Ga", "Ga", "Ga", "P", "P", "P", "P", "P", "P", "In", "In", "In", "In", "In", "In", "P", "P", "P", "P", "P", "P", "Ga", "Ga", "Ga", "Ga", "Ga", "Ga", "P", "P", "P", "P", "P", "P", "In", "In", "In", "In", "In", "In", "P", "P", "P", "P", "P", "P", "Ga", "Ga", "Ga", "Ga", "Ga", "Ga", "P", "P", "P", "P", "P", "P", "In", "In", "In", "In", "In", "In", "P", "P", "P", "P", "P", "P", "Ga", "Ga", "Ga", "Ga", "Ga", "Nb", "Ga", "P", "P", "P", "P", "P", "P", "P", "Nb", "Nb", "Nb", "Nb", "Nb", "Cr", "Cr", "Cr", "Cr", "Cr", "Cr", "Cr", "Cr", "Cr", "Cr", "Cr", "Cr", "Cr", "Cr", "Cr", "Nb", "Nb", "Nb", "Nb", "Nb", "Cr", "Cr", "Cr", "Cr", "Cr", "Nb", "Nb", "Nb", "Nb", "Nb", "Cr", "Cr", "Cr", "Cr", "Cr", "Cr", "Cr", "Cr", "Cr", "Cr", "Cr", "Cr", "Cr", "Cr", "Cr", "Nb", "Nb", "Nb", "Nb", "Nb", "Cr", "Cr", "Cr", "Cr", "Cr"], "cartesian_positions_angstrom": [[-10.169, -9.213, -15.772], [-6.166, -6.769, -15.752], [-6.112, -1.996, -15.751], [-6.129, -11.579, -15.751], [-2.121, -4.4, -15.741], [-2.101, -1.99, -14.267], [-4.131, -5.617, -14.276], [-8.096, -10.346, -14.25], [-4.175, -7.965, -14.265], [-8.154, -0.812, -14.274], [-8.128, -3.179, -14.266], [-8.197, -8.037, -14.278], [-4.138, -0.784, -14.233], [-10.189, -6.796, -14.262], [-10.118, -11.6, -14.205], [-4.112, -3.195, -14.241], [-6.143, -4.395, -14.228], [-6.201, -9.165, -14.23], [-4.138, -10.372, -14.209], [-8.173, -5.569, -14.208], [-6.288, -6.666, -12.702], [-10.255, -9.278, -12.725], [-6.042, -2.014, -12.687], [-6.083, -11.562, -12.669], [-2.113, -4.404, -12.627], [-3.248, -1.95, -12.295], [-4.691, -4.558, -12.255], [-8.618, -11.289, -12.221], [-11.547, -11.888, -12.26], [-7.566, -4.122, -12.225], [-8.934, -7.031, -12.246], [-4.99, -8.992, -12.231], [-3.535, -6.86, -11.801], [-2.02, -2.068, -9.968], [-6.052, -6.25, -9.891], [-6.002, -10.601, -9.933], [-10.068, -9.692, -9.924], [-5.974, -1.967, -9.91], [-1.867, -5.243, -9.83], [-3.945, -6.025, -8.416], [-8.01, -9.975, -8.405], [-8.007, -1.977, -8.352], [-3.988, -1.98, -8.316], [-4.051, -10.035, -8.345], [-7.994, -5.947, -8.292], [-8.019, -8.013, -7.036], [-7.973, -3.956, -6.993], [-4.011, -8.018, -7.056], [-3.992, -4.005, -7.047], [-8.027, -11.961, -7.037], [-0.014, 0.013, -7.014], [-10.019, -8.009, -5.724], [-1.994, -4.003, -5.713], [-6.01, -7.994, -5.728], [-5.974, -3.996, -5.708], [-10.016, -12.007, -5.713], [-6.024, -12.0, -5.711], [-10.005, -10.005, -4.164], [-2.001, -6.003, -4.164], [-6.003, -10.005, -4.164], [-6.003, -6.003, -4.164], [-6.003, -2.001, -4.164], [-2.001, -2.001, -4.164], [-8.004, -10.005, -2.616], [-8.004, -6.003, -2.616], [-4.002, -10.005, -2.616], [-4.002, -6.003, -2.616], [-4.002, -2.001, -2.616], [-8.004, -2.001, -2.616], [-8.004, -8.004, -1.308], [-8.004, -4.002, -1.308], [-4.002, -8.004, -1.308], [-4.002, -4.002, -1.308], [-8.004, -12.006, -1.308], [0.0, 0.0, -1.308], [-10.005, -8.004, 0.0], [-2.001, -4.002, 0.0], [-6.003, -8.004, 0.0], [-6.003, -4.002, 0.0], [-10.005, -12.006, 0.0], [-6.003, -12.006, 0.0], [-10.005, -10.005, 1.549], [-2.001, -6.003, 1.549], [-6.003, -10.005, 1.549], [-6.003, -6.003, 1.549], [-6.003, -2.001, 1.549], [-2.001, -2.001, 1.549], [-8.004, -10.005, 3.098], [-8.004, -6.003, 3.098], [-4.002, -10.005, 3.098], [-4.002, -6.003, 3.098], [-4.002, -2.001, 3.098], [-8.004, -2.001, 3.098], [-8.004, -8.004, 4.406], [-8.004, -4.002, 4.406], [-4.002, -8.004, 4.406], [-4.002, -4.002, 4.406], [-8.004, -12.006, 4.406], [0.0, 0.0, 4.406], [-9.985, -7.948, 5.667], [-1.957, -3.958, 5.765], [-6.006, -7.923, 5.676], [-6.045, -4.006, 5.781], [-10.032, -12.07, 5.711], [-5.994, -12.082, 5.73], [-10.071, -9.992, 7.098], [-5.971, -9.977, 7.079], [-9.696, -5.995, 7.268], [-6.203, -2.006, 7.373], [-6.073, -6.018, 7.377], [-1.909, -2.004, 7.447], [-3.824, -5.977, 8.577], [-8.013, -10.066, 8.544], [-4.116, -2.066, 8.826], [-4.025, -9.759, 8.681], [-7.935, -6.06, 9.123], [-8.043, -1.854, 9.214], [-3.962, 0.078, 9.894], [-3.888, -4.211, 10.076], [-8.01, -8.246, 9.973], [-3.892, -7.791, 10.017], [-4.037, -11.66, 10.002], [-5.239, -1.921, 11.374], [-5.25, -6.518, 11.762], [-9.695, -8.522, 11.786], [-10.531, -11.685, 11.882], [-1.576, -4.358, 11.958], [-6.683, -8.91, 11.941], [-5.48, -11.372, 11.965], [-6.621, -4.083, 11.974], [-2.833, -1.82, 12.104], [-8.152, -1.896, 12.218], [-8.043, -6.414, 12.23], [-4.104, -9.074, 12.402], [-8.0, -11.42, 12.472], [-4.049, -4.159, 12.662], [-10.065, -10.185, 13.815], [-8.103, -8.948, 13.867], [-4.021, -11.44, 13.884], [-8.062, -4.149, 13.936], [-10.08, -7.689, 13.868], [-6.076, -7.758, 13.91], [-6.079, -0.641, 13.955], [-2.02, -0.599, 14.0], [-6.098, -5.42, 13.985], [-2.063, -5.449, 13.984], [-2.012, -2.991, 14.03], [-4.063, -6.647, 13.999], [-6.092, -2.964, 13.988], [-6.064, -10.177, 14.019], [-4.098, -1.781, 14.089], [-8.069, -1.782, 15.432], [-8.076, -6.566, 15.413], [-4.045, -9.0, 15.458], [-8.089, -11.352, 15.47], [-4.075, -4.201, 15.595], [-5.405, -6.585, 16.059], [-1.434, -4.179, 16.049], [-5.39, -1.778, 16.062], [-5.426, -11.374, 16.013], [-9.417, -8.99, 15.956], [-6.766, -4.181, 16.529], [-2.732, -1.762, 16.577], [-10.766, -11.388, 16.484], [-6.767, -8.945, 16.501], [-2.728, -6.607, 16.552], [-4.745, -5.377, 18.116], [-8.744, -2.97, 18.094], [-4.754, -0.563, 18.108], [-4.77, -10.176, 18.069], [-8.76, -7.785, 18.074], [-4.749, -7.785, 18.097], [-8.754, -5.384, 18.086], [-4.752, -2.968, 18.117], [-0.741, -0.557, 18.074], [-8.779, -10.172, 18.083], [-6.75, -6.575, 18.088], [-2.744, -4.175, 18.117], [-6.753, -1.771, 18.095], [-6.773, -11.366, 18.092], [-10.753, -8.987, 18.077], [-6.752, -4.174, 19.658], [-2.731, -1.77, 19.668], [-10.775, -11.371, 19.625], [-6.779, -8.97, 19.616], [-2.743, -6.573, 19.662], [-4.114, -8.981, 20.151], [-8.076, -6.567, 20.142], [-4.076, -4.168, 20.139], [-8.087, -1.772, 20.16], [-8.118, -11.367, 20.161]]}}], "notes_on_the_results": {"notes": ["in cells 1 and 2 the two interfaces together are rich in the semiconductor's anions, as the search could choose among a face's endings and add atoms; a real contact with fewer to draw on could have another barrier", "in 1 of its 2 cells the two crystals have mixed, so the interface isn't abrupt: the barrier there is that of the mixed layer found, and not of the contact's own crystal and face, and the interface energy includes the heat of that reaction, as far as this thin cell and short search let it go", "the search could add or remove atoms at the chemical potentials given, as if from a reservoir, and the interface energy includes what that gained; had the two crystals been their only source, with pure elements left over or the alloy's proportions shifted, the same cells would give 0.37 J/m², or less if those elements reacted in turn", "along (001) this ordered alloy is a stack of pure planes, and the search tried only three of each face's four endings, so which parent compound's layer meets the contact, and a surplus of up to a plane, may come from that limit or from only a slight preference"]}, "run_times": ["structure search with the learned potential PET-MAD, 2 runs (191 to 207 atoms): 1,294 to 1,488 s each on 16 vCPUs (AMD EPYC).", "r²SCAN relaxation in our DFT code, 2 runs (191 to 207 atoms): 366 to 743 s each on 16 vCPUs (Intel Xeon).", "r²SCAN single point in our DFT code (207 atoms): 500 s on 60 vCPUs (AMD EPYC).", "r²SCAN single point in our DFT code (191 atoms): 96 s on 60 vCPUs (Intel Xeon)."]}